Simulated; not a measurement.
{"formula": "YZnPO", "space_group": "R-3m", "property": "point defect", "of": {"defect": "Zn vacancy"}, "method": {"name": "HSE06 supercell at one k-point, with the atoms held where r²SCAN left them after a search in PBEsol, and corrected for its size", "program": "VASP 6.6.1, with our DFT code for the band gap and the permittivities, and pydefect 0.10.1 for the correction", "known_error": "This sort of defect wasn't checked systematically, but donors' levels deeper than 0.1 eV were 0.3 eV from measured ones on average, and anion vacancies' 0.5 eV."}, "notes": ["Charges from +2 to −2 were calculated, in a supercell of 56 atoms whose images lie 10.3 Å apart. There, at one mean-value k-point, away from Γ, VASP relaxed 21 defect structures with PBEsol, and then, with r²SCAN, the best at each charge that the defect held. A relaxation stops, often at its first step in the second functional, once it is predicted to gain under 4 meV more in the first or 8 meV in the second, and that gain is counted. One that runs out of steps may have up to 50 meV left. The size correction (after Kumagai and Oba) uses a static permittivity of 16 to 21 by axis.", "At a charge of 0 or above, the vacancy's holes can bond the anions around it in many ways. So further starting structures brought those anions together, or moved one towards the empty site. The most promising new structures, if any, were also relaxed in r²SCAN, and count where it finds them clearly lower. A still lower one isn't ruled out.", "A shallow level's depth isn't the hybrid's own, since the model takes its mass and permittivity from the study in r²SCAN.", "The remaining notes are on the crystal's structure and ground state.", "The gap in r²SCAN is typically 20 to 30% too narrow, by our tests."], "caution": "Some of these results are doubtful; see the notes after them.", "structure": {"cell": {"a": 3.875, "c": 30.299}, "sites": [["Y", "6c", 0, 0, 0.1203], ["Zn", "6c", 0, 0, 0.3037], ["P", "6c", 0, 0, 0.3877], ["O", "6c", 0, 0, 0.1945]], "relaxed_in": "r²SCAN", "starting_structure": "a calculated one from the Materials Project"}, "values": {"host_band_gap_eV": 2.04, "stable_charges": [0, -1, -2], "transition_levels": [{"charges": "0/-1", "above_valence_band_eV": 0.02, "below_conduction_band_eV": 2.02, "kind": "shallow acceptor"}, {"charges": "-1/-2", "above_valence_band_eV": 0.09, "below_conduction_band_eV": 1.95, "kind": "shallow acceptor"}]}, "ground_state": {"method": "r²SCAN", "program": "our DFT code", "energy_above_hull_meV_per_atom": 0, "magnetic_order": "none"}, "notes_on_the_results": {"notes": ["VASP then ran HSE06 on three of the defect's structures and on the perfect cell, with the atoms held. Those are the states that were stable in r²SCAN or might become so, and the hybrid hasn't tested any other charge. The valence-band top is the perfect cell's highest level, moved by r²SCAN's step from its k-point to the true top, and the gap of 2.0 eV is HSE06's by our DFT code.", "As the Fermi level rises through the gap, the defect's charge goes from 0 to −1, then −2. (0/−1) is shallow: no deeper state of its hole was found, and a hydrogen-like model with a calculated band mass of 0.53 free-electron masses binds it by roughly 0.023 eV. (−1/−2) is shallow: no deeper state of its hole was found, and a hydrogen-like model with a calculated band mass of 0.53 free-electron masses binds it by roughly 0.094 eV. No positive state was found to be stable in the gap.", "Counting from the valence-band top, the study from r²SCAN's energies, in the same gap, has (0/−1) shallow, about 0.023 eV from the valence-band top by a hydrogen-like model; (−1/−2) shallow, about 0.094 eV from the valence-band top by a hydrogen-like model.", "At a charge of −2, its 4 nearest P (at first 2.36 to 2.54 Å away) move by under 0.05 Å on average, and its 3 nearest Zn (at first 2.87 Å away) move about 0.2 Å inwards.", "In HSE06 some of the charge is in a band at a charge of −1, so that state is left out.", "These further numbers aren't settled. A state at a charge of −1 isn't counted, since some of the charge is in a band. If it is counted, then by HSE06's own states, at 0, −1 and −2, (−1/−2) lies 0.42 eV above the valence-band top. The energy of so spread a hole depends on the cell. At its one k-point, the perfect crystal's highest filled level lies 0.24 eV below the valence-band top, and the hole gains up to 0.14 eV by exchange with itself.", "The remaining notes are on the crystal's structure and ground state.", "Learned potentials relaxed some other structures of this formula and put them higher, and DFT didn't calculate them, so one may still be lower."]}, "run_times": {"this_property": ["Our DFT code, r²SCAN single point (8 atoms, 100 k-points): 6 s on 4 vCPUs (AMD EPYC).", "Our DFT code, HSE06 single point with band energies (8 atoms, 100 k-points, bands at 2 k-points): 32 s on 16 vCPUs (AMD EPYC).", "Our DFT code, r²SCAN single point with band energies (8 atoms, 169 k-points, bands at 4 k-points): 7 s on 4 vCPUs (AMD EPYC).", "Our DFT code, r²SCAN DFPT Γ-point phonons, permittivity and Born charges with their ground state (8 atoms, 121 k-points, further k-points of its own for the field's response): 25 s on 16 vCPUs (AMD EPYC).", "pydefect, finite-size charge corrections, 20 runs: 2 to 3 s each on 4 vCPUs (AMD EPYC), summing to 53 s.", "Its runs, timed or not, include those on the perfect crystal, and the semilocal search for the defect's structures."]}}